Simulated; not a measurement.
{"formula": "YZr2N3", "space_group": "I4/mmm", "property": "surface energy and work function", "of": {"face": "(0 0 1)", "terminations": ["ZrN, with ZrN at 2.25 Å beneath it as cut", "YN, with ZrN at 2.37 Å beneath it as cut"]}, "method": {"name": "r²SCAN on a slab", "program": "dft", "known_error": "In our r²SCAN tests, work functions were 0.2 eV too low on average and up to 0.7 (37 faces of 16 crystals), and five elements' mean surface energies within 21% of measurement; compounds' are untested."}, "notes": ["Those differ slightly, which adds to the error of any difference between the runs, and can by itself fail a check.", "The surface stress is rough: in our test on one face of a metal, it went from 0.8 to 1.9 N/m with the mesh and the thickness.", "The cut breaks 36.4 Y–Zr (3.32 Å), 9.1 Y–N (2.40 Å) and 9.1 Zr–N (2.35 Å) bonds per nm², for the two new faces together.", "The slab's two sides differ, so its energy and stress are their means, and any pair of numbers is in the order of the terminations.", "The slab is bare and stoichiometric. A learned potential (PET-OMat) chose its cut and starting positions, from which r²SCAN relaxed it, with its middle held. A reconstruction may have been missed, and no other thickness was tried."], "structure": {"cell": {"a": 3.313, "c": 13.997}, "sites": [["Y", "2a", 0, 0, 0], ["Zr", "4e", 0, 0, 0.332], ["N", "2b", 0, 0, 0.5], ["N", "4e", 0, 0, 0.1712]], "relaxed_in": "r²SCAN", "starting_structure": "a calculated one from the Alexandria database", "slab": {"atoms": 12, "thickness_A": 14.0, "surface_cell": {"a": 3.31, "b": 3.31, "gamma": 90.0}}}, "values": {"mean_surface_energy_J_per_m2": 1.35, "work_function_eV": [1.99, 1.59], "mean_tensile_surface_stress_averaged_over_directions_N_per_m": 3.1, "outer_atoms_move_out_from_slab_middle_A": [{"Zr": -0.11, "N": 0.05}, {"Y": -0.01, "N": -0.09}]}, "ground_state": {"method": "r²SCAN", "program": "dft", "energy_above_hull_meV_per_atom": 46, "magnetic_order": "none"}, "run_times": {"this_property": ["The learned potential PET-OMat, first guess at the structure, which DFT may not use (6 atoms): 9 s on 4 vCPUs (AMD EPYC).", "The learned potential PET-OMat, screening and relaxations of candidate slabs, 3 runs (at most 112 atoms): from 24 s (1 face) to 1.7 min (13 faces) on 16 vCPUs, summing to 2.9 min.", "r²SCAN relaxation in a fixed cell (12 atoms, 121 k-points, cell with vacuum, 6 steps): 32 s on 16 vCPUs (AMD EPYC).", "r²SCAN single point (12 atoms, 289 k-points, cell with vacuum): 40 s on 4 vCPUs (Intel Xeon 6975P-C).", "r²SCAN single point, 2 runs (6 atoms): 17 s (2,890 k-points) and 28 s (4,032 k-points) on 4 vCPUs (AMD EPYC).", "r²SCAN relaxation in a fixed cell, 4 runs (cell with vacuum): from 31 s (30 atoms, 64 k-points, 7 steps) to 96 s (60 atoms, 30 k-points, 6 steps) on 16 vCPUs (AMD EPYC), summing to 4.5 min.", "r²SCAN single point, 6 runs: from 19 s (12 atoms, 1,428 k-points) to 99 s (60 atoms, 72 k-points, cell with vacuum) on 16 vCPUs, summing to 5.3 min.", "r²SCAN single point (6 atoms, 2,856 k-points): 85 s on 4 vCPUs (Intel Xeon).", "Together these used 3.7 vCPU-hours.", "These runs were for 5 cuts of its faces together."]}}